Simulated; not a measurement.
{"formula": "SrSc2S4", "space_group": "Pnma", "property": "vacancy", "of": {"defect": "S vacancy", "site": ["S", "4c", 0.3777, 0.25, 0.5269], "charge": 0}, "method": {"name": "r²SCAN supercell, relaxed in a fixed cell", "program": "dft", "known_error": "In 25 pure metals the vacancy's energy was 0.3 eV from the measured one on average and up to 1.1 eV off, and five vacancies other than O's in compounds with a gap were 0.2 to 1.1 eV too low; no alloy or metallic compound was checked, and of magnetic compounds only two oxides, whose O vacancies were 0.3 and 0.9 eV too high."}, "notes": ["It is in a supercell of 84 atoms that repeats every 11.4 Å.", "In the compound the chemical potential of S is at most its element's, and wherever it is lower, the vacancy costs less by as much.", "This functional tends to spread electrons that may really be localised, with a distortion and a deep level, and no starting structure was made to localise a single one.", "Only the neutral defect was calculated, though in a crystal with a gap a charged one may cost less.", "An element's sites are numbered in the order in which the structure lists them.", "The remaining notes are on the crystal's structure and ground state.", "The gap in r²SCAN is typically 20 to 30% too narrow, by our tests."], "structure": {"cell": {"a": 11.692, "b": 3.793, "c": 13.707}, "sites": [["Sr", "4c", 0.2392, 0.25, 0.1661], ["Sc", "4c", 0.0598, 0.25, 0.3903], ["Sc", "4c", 0.0811, 0.25, 0.9014], ["S", "4c", 0.0863, 0.25, 0.5747], ["S", "4c", 0.2964, 0.25, 0.8398], ["S", "4c", 0.3777, 0.25, 0.5269], ["S", "4c", 0.4721, 0.25, 0.2844]], "relaxed_in": "r²SCAN", "starting_structure": "a measured one from the Crystallography Open Database"}, "values": {"formation_energy_with_its_atom_put_in_its_element_eV": 4.3, "the_same_with_no_atom_moved_eV": 4.71, "element_as": "orthorhombic S₈ (space group Fddd)", "change_of_net_moment_muB": null}, "ground_state": {"method": "r²SCAN", "program": "dft", "energy_above_hull_meV_per_atom": 0, "magnetic_order": "none"}, "notes_on_the_results": {"notes": ["Of the sites that DFT relaxed, the cheapest is S3.", "Relaxing moves the nearest atoms: 3 Sc by 0.15 Å outwards; 2 Sr by 0.06 Å outwards.", "It has a moment of 0.90 μB. This cell's electrons don't divide between the spins in whole numbers, as a lone defect's would, so its moment is unsure. The crystal's gap in r²SCAN is 1.72 eV, and the vacancy leaves 1.0 electrons in it, about 1.3 eV above the valence band, and 1.0 electrons in the conduction band or near it. Electrons or holes crowd the band of so small a cell, and an estimate of that, 0.17 eV, has been taken off the energy. Even so, the vacancy's energy can lie 0.5 eV from a lone one's.", "A learned potential (PET-OMat) gave DFT its first guesses, and found no other low minimum by pushing the atoms around this vacancy. Also relaxed: S4, 0.03 eV higher (its largest move is Sc's 0.16 Å and its highest filled level lies about 1.9 eV above the valence band); S1, 0.04 eV higher (its largest move is Sc's 0.14 Å and its highest filled level lies about 1.9 eV above the valence band); S2, 0.42 eV higher (its largest move is Sc's 0.18 Å and its highest filled level lies about 1.9 eV above the valence band)."]}, "run_times": {"this_property": ["The learned potential PET-OMat, relaxations of a supercell with a vacancy (83 atoms, 4 defect positions): 49 s on 16 vCPUs (AMD EPYC).", "r²SCAN relaxation in a fixed cell, 9 runs (4 k-points): from 31 s (84 atoms, 5 steps) to 4.5 min (83 atoms, spin-polarised, 4 steps) on 16 vCPUs, summing to 12 min.", "r²SCAN single point, 19 runs (83 atoms, spin-polarised): from 54 s to 2.8 min (both of those: 4 k-points) on 16 vCPUs, summing to 28 min.", "r²SCAN single point, 2 runs (28 atoms): 8 s (12 k-points) and 12 s (24 k-points) on 4 vCPUs (AMD EPYC).", "Together these used 11 vCPU-hours.", "Its runs, timed or not, include those on the perfect crystal, but not any shared ones behind its element's energy."]}}